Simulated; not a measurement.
{"formula": "Rb6ZnBr8", "space_group": "R-3", "property": "band gap", "method": {"name": "HSE06, without phonons or spin–orbit coupling, but for the values that name the coupling", "program": "dft"}, "notes": ["HSE06's band edges were sought on its k-mesh, at points where the ground state's bands lie at or near their edges, and where its own levels pointed to a narrower gap. So a place that symmetry doesn't fix is usually taken from those bands, and is only rough.", "The change that spin–orbit coupling makes to the gap is from HSE06 made self-consistent with it.", "Coordinates of k are in the reciprocal axes of the conventional cell."], "structure": {"cell": {"a": 9.778, "c": 19.316}, "sites": [["Rb", "18f", 0.0213, 0.4089, 0.9182], ["Zn", "3a", 0, 0, 0], ["Br", "6c", 0, 0, 0.3484], ["Br", "18f", 0.0092, 0.2286, 0.0793]], "relaxed_in": "r²SCAN+rVV10", "starting_structure": "a guess, made by putting other elements into a known structure and scaling its cell"}, "values": {"band_gap_eV": 4.69, "gap_type": "indirect, but nearly direct", "valence_top_at": "near k = (0.3, −0.24, 1.13)", "conduction_bottom_at": "Γ", "least_direct_gap_eV": 4.71, "least_direct_gap_at": "Γ", "band_gap_with_spin_orbit_eV": 4.53, "gap_type_with_spin_orbit": "direct", "valence_top_with_spin_orbit_at": "Γ", "least_direct_gap_with_spin_orbit_eV": 4.53}, "ground_state": {"method": "r²SCAN+rVV10", "program": "dft", "energy_above_hull_meV_per_atom": 70, "band_gap_eV": 3.97, "magnetic_order": "none"}, "notes_on_the_results": {"on_the_method": {"known_error": "In our tests on ten ionic halides to which it gave 4 to 6 eV, HSE06 was 1.1 to 2.6 eV narrower than the measured band gap."}}, "run_times": {"this_property": ["HSE06 single point with band energies, 2 runs (15 atoms): 20 s (9 k-points, bands at 4 k-points) and 36 s (16 k-points, bands at 3 k-points) on 16 vCPUs (Intel Xeon).", "r²SCAN+SOC single point with band energies (15 atoms, 16 k-points, with a search for the band edges over many further k-points): 11 s on 16 vCPUs (Intel Xeon).", "HSE06+SOC single point with band energies (15 atoms, 9 k-points, bands at 1 k-point): 60 s on 32 vCPUs (Intel Xeon).", "r²SCAN single point, 2 runs (15 atoms): 9 s (3×3×3 k-mesh) and 25 s (80 k-points) on 4 vCPUs (Intel Xeon).", "r²SCAN single point with band energies (15 atoms, 3×3×3 k-mesh, bands at 44 k-points): 9 s on 16 vCPUs (Intel Xeon).", "r²SCAN single point with band energies, 2 runs (15 atoms, 3×3×3 k-mesh): 22 s (bands at 15 k-points) and 25 s (bands at 18 k-points) on 4 vCPUs (Intel Xeon).", "Together these used 58 vCPU-minutes."]}}